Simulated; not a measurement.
{"formula": "Sr2RhAuIn4", "space_group": "Amm2", "property": "relaxed structure and formation energy", "method": {"name": "r²SCAN", "program": "dft", "known_error": "On alloys and other crystals with few anions or none in our tests, it missed measured formation enthalpies by 0.05 eV per atom and volumes by 1.5% on average. Its competing phases and elements may have used any of our builds. Put on one zero, their energies agreed within 0.13 meV per atom in nine of ten, but about one magnetic run in fifty ended in another state."}, "notes": ["A learned potential took the relaxation's first steps, and DFT finished it. No distortion of lower symmetry was looked for, except any that an order of spins or orbitals brings, so the crystal may be unstable against one.", "The values with spin–orbit coupling rest on a further run, with no atom moved. All the others leave it out.", "The hull is built from a list of measured and predicted phases of these elements, in the same method. Most of those were relaxed by a learned potential and then loosely by DFT, which in a few left the potential's cell as it was.", "In our tests the cohesive energies of 22 transition metals missed by 0.4 eV per atom on average, and a compound carries its elements' errors in proportion.", "The states at the Fermi level are averaged over about 0.1 eV.", "A label such as Sr1 counts that element's sites, in the structure's order.", "The formation energy is relative to fcc Sr (ferromagnetic in r²SCAN, unlike the real metal; the moments lower that metal by about 8 meV per Sr atom), fcc Rh, fcc Au and tetragonal In.", "Our list of phases has no other structure of this formula, so none was compared."], "values": {"formation_energy_eV_per_atom": -0.624, "energy_above_hull_meV_per_atom": 17, "cohesive_energy_eV_per_atom": 3.38, "band_gap_eV": 0.0, "states_at_fermi_level_per_eV_per_atom": 0.43, "unenhanced_sommerfeld_coefficient_mJ_per_K2_per_mol_of_atoms": 1.0, "density_g_per_cm3": 7.76, "volume_Å3_per_atom": 24.99, "magnetic_order": "none", "formation_energy_with_spin_orbit_eV_per_atom": -0.633, "band_gap_with_spin_orbit_eV": 0.0, "states_at_fermi_level_with_spin_orbit_per_eV_per_atom": 0.42, "dimensions_of_bonding": 3, "is_polar": true, "nearest_neighbours_Å": {"Rh–In": 2.76, "Au–In": 2.85, "Sr–Rh": 3.06, "Sr–Au": 3.15}, "neighbours": {"Sr1": "3 Rh (1 at 3.06 and 2 at 3.36 Å) and 10 In (4 at 3.43, 2 at 3.54 and 4 at 3.59 Å)", "Sr2": "3 Au (1 at 3.15 and 2 at 3.30 Å) and 10 In (4 at 3.51, 2 at 3.57 and 4 at 3.66 Å)", "Rh": "6 In (2 at 2.76 and 4 at 2.80 Å) and 3 Sr (1 at 3.06 and 2 at 3.36 Å)", "Au": "6 In (2 at 2.85 and 4 at 2.89 Å) and 3 Sr (1 at 3.15 and 2 at 3.30 Å)", "In1": "2 Rh at 2.80 Å, 1 Au at 2.85 Å, 4 In (1 at 3.01, 2 at 3.23 and 1 at 3.50 Å) and 5 Sr (2 at 3.51, 1 at 3.54 and 2 at 3.59 Å)", "In2": "1 Rh at 2.76 Å, 2 Au at 2.89 Å, 4 In (2 at 3.23, 1 at 3.27 and 1 at 3.50 Å) and 5 Sr (2 at 3.43, 1 at 3.57 and 2 at 3.66 Å)"}, "lowest_mixture_of_other_formulas": [{"formula": "SrIn2", "space_group": "P6_3/mmc", "share_of_atoms": 0.375, "formation_energy_eV_per_atom": -0.621, "structure_is_from": "the Materials Project"}, {"formula": "SrAuIn", "space_group": "Pnma", "share_of_atoms": 0.375, "formation_energy_eV_per_atom": -0.745, "structure_is_from": "the Materials Project"}, {"formula": "RhIn", "space_group": "Pm-3m", "share_of_atoms": 0.25, "formation_energy_eV_per_atom": -0.515, "structure_is_from": "the Materials Project"}], "energy_above_that_mixture_meV_per_atom": 17}, "structure": {"cell": {"a": 7.982, "b": 4.512, "c": 11.101}, "sites": [["Sr", "2a", 0, 0, 0], ["Sr", "2b", 0.5, 0, 0.1197], ["Rh", "2a", 0, 0, 0.2756], ["Au", "2b", 0.5, 0, 0.8361], ["In", "4c", 0.1884, 0, 0.7116], ["In", "4c", 0.2954, 0, 0.4057]], "relaxed_in": "r²SCAN", "before_relaxation": {"source": "a calculated one from the Open Quantum Materials Database", "space_group": "Amm2", "cell": {"a": 8.044, "b": 4.544, "c": 11.028}, "sites": [["Sr", "2a", 0, 0, 0], ["Sr", "2b", 0.5, 0, 0.1244], ["Rh", "2a", 0, 0, 0.2782], ["Au", "2b", 0.5, 0, 0.8393], ["In", "4c", 0.1887, 0, 0.7106], ["In", "4c", 0.2946, 0, 0.4115]]}}, "notes_on_the_results": {"notes": ["No moments survive from a start with parallel spins."]}, "run_times": {"relaxation_and_ground_state": ["The learned potential PET-MAD, first guess at the structure, which DFT may not use (8 atoms): 18 s on 4 vCPUs (AMD EPYC).", "r²SCAN single point, 4 runs (8 atoms): from 14 s (192 k-points, light settings) to 28 s (480 k-points) on 4 vCPUs (AMD EPYC), summing to 81 s.", "r²SCAN relaxation, 2 runs (8 atoms): 14 s (240 k-points, 5 steps) and 22 s (480 k-points, 4 steps) on 16 vCPUs (AMD EPYC).", "r²SCAN single point with band energies (8 atoms, 240 k-points, bands at 217 k-points): 24 s on 16 vCPUs (AMD EPYC).", "r²SCAN single point with density of states (8 atoms, 108 k-points, 864-point k-mesh for the density of states): 14 s on 16 vCPUs (AMD EPYC).", "r²SCAN+SOC single point with density of states (8 atoms, 108 k-points, 864-point k-mesh for the density of states): 50 s on 16 vCPUs (AMD EPYC).", "Together these used 40 vCPU-minutes."]}}